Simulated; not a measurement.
{"formula": "AgTaO3", "space_group": "R-3c", "property": "point defect", "of": {"defect": "Cl on O's site"}, "method": {"name": "r²SCAN supercell at one k-point, searched from several starting structures in PBEsol, relaxed in VASP, given its energies by single points in our DFT code, corrected for its size, and set against HSE06's band edges", "program": "VASP 6.6.1 for the supercells' structures, with our DFT code for their energies, our DFT code for the band edges and the permittivity, and pydefect 0.10.1 for the correction", "known_error": "Twenty donors' levels were 0.15 eV from measured ones on average, but the seven deeper than 0.1 eV were 0.4 off and the worst 1.4; formation energies were 0.5 eV off for Schottky and Frenkel pairs, nearly all in halides, and a like calculation of neutral oxygen vacancies was 0.8 eV off. All those tests but the oxygen vacancies' had VASP's energies for the supercells, and not our DFT code's. The cells weren't relaxed again in our DFT code, which would usually change the energies only slightly."}, "notes": ["Only the nearest neighbours are listed, so longer bonds may be left out. In such a compound of Ta, HSE06's gap may be too wide as well as too narrow, and the levels' depths err with it. The edges' error also passes into the formation energies of charged states, and of those with a shallow or localised carrier.", "The remaining notes are on the crystal's structure and ground state.", "r²SCAN puts Cu's and Ag's filled d levels too high, so such a compound's gap is typically 0.8 to 1.5 eV too narrow, and can close."], "caution": "Some of these results are doubtful; see the notes after them.", "values": {"host_band_gap_eV": 3.37, "stable_charges": [1, 0], "further_charges_may_be_stable": true, "transition_levels": [{"charges": "+1/0", "above_valence_band_eV": 3.37, "below_conduction_band_eV": 0.0, "kind": "shallow donor"}], "formation_energy_with_fermi_level_at_valence_band_top_eV": {"+1": 1.17, "0": 4.55}, "formation_energy_with_fermi_level_in_mid_gap_eV": 2.86, "growth_for_these_energies": {"chemical_potentials_from_elements_at_0_K_eV": {"Cl": -1.24, "O": -0.38}, "in_equilibrium_with": ["solid Ag₂Ta₄O₁₁ from the Materials Project", "solid AgCl from the Materials Project", "solid Ag₃O from the Materials Project"]}}, "structure": {"cell": {"a": 5.522, "c": 13.763}, "sites": [["Ag", "6a", 0, 0, 0.25], ["Ta", "6b", 0, 0, 0], ["O", "18e", 0.442, 0, 0.25]], "relaxed_in": "r²SCAN", "starting_structure": "a calculated one from the Materials Project"}, "ground_state": {"method": "r²SCAN", "program": "our DFT code", "energy_above_hull_meV_per_atom": 0, "magnetic_order": "none"}, "notes_on_the_results": {"notes": ["Charges from +1 to −1 were calculated, in a supercell of 60 atoms whose images lie 9.6 Å apart. There, at one mean-value k-point, away from Γ, VASP relaxed ten defect structures with PBEsol, and then, with r²SCAN, the best at each charge that the defect held. A relaxation stops, often at its first step in the second functional, once it is predicted to gain under 4 meV more in the first or 8 meV in the second, and that gain is counted. One that runs out of steps may have up to 50 meV left. The size correction (after Kumagai and Oba) uses a static permittivity taken as over 200. In our DFT code's perturbation theory with r²SCAN a polar vibration is too near zero in frequency to fix the permittivity, and that vibration is taken as real and very soft.", "Aligned by the mean electrostatic potential, HSE06's valence-band top lies 0.84 eV below r²SCAN's, and its conduction-band bottom 0.28 eV above r²SCAN's, whose gap is 2.25 eV with the supercell's settings. These values leave out spin–orbit coupling, which narrows the ground state's gap by 0.06 eV. Unless it is said below, a deep level stays put while those edges move, so its depth changes by that edge's shift.", "The formation energies and levels are from single points in our DFT code with r²SCAN, at the same k-point, on the structures that VASP relaxed: the perfect cell's and the defect's at a charge of +1. The elements' energies are our DFT code's too, as the chemical potentials are. The structures, the spins, the orbitals that decide which states count and the band masses are VASP's. So are r²SCAN's own gap and band edges above.", "The level (+1/0) is shallow: no deeper state of its electron was found by a search that began in PBEsol, and a hydrogen-like model with a calculated band mass of 0.48 free-electron masses binds it by under 0.01 eV.", "At a charge of +1, it has 2 Ag at 2.40 to 2.92 Å, 2 Ta at 2.43 Å and 4 O at 2.82 Å, where O had 2 Ta at 1.99 Å, 2 Ag at 2.44 to 2.81 Å and 4 O at 2.81 Å, and lies 0.4 Å off the site.", "By these energies the crystal can't form from O₂ at 1000 K and 1 bar (−1.10 eV for O), so the growth that needs the least of that gas is taken, whether or not it is the best.", "At a charge of −1 the extra electrons spread widely from each of the search's usual starting structures that settled in PBEsol, whose conduction band lies too low. So four distorted starting structures were relaxed again at a k-point where that band lies 0.05 eV higher. None gave a settled structure with those electrons localised in the gap. A DX centre isn't ruled out.", "The supercell's shape and volume were held, and the strain around this Cl reaches its images, so the formation energies may be too high or too low."]}, "run_times": {"this_property": ["Our DFT code, HSE06 single point with band energies (10 atoms, 4×4×4 k-mesh, bands at 2 k-points): 22 s on 16 vCPUs (AMD EPYC).", "Our DFT code, r²SCAN single point with band energies (10 atoms, 196 k-points, bands at 4 k-points): 9 s on 4 vCPUs (AMD EPYC).", "Our DFT code, r²SCAN DFPT Γ-point phonons, permittivity and Born charges with their ground state (10 atoms, 5×5×5 k-mesh, further k-points of its own for the field's response): 20 s on 16 vCPUs (AMD EPYC).", "Our DFT code, r²SCAN DFPT Γ-point phonons with their ground state (10 atoms, 8×8×8 k-mesh): 35 s on 16 vCPUs (AMD EPYC).", "pydefect, finite-size charge corrections, 10 runs: 2 to 3 s each on 4 vCPUs, summing to 27 s.", "Our DFT code, r²SCAN single point, 2 runs (60 atoms, 1 k-point): 22 s (charged cell) and 32 s on 4 vCPUs (Intel Xeon).", "Its runs, timed or not, include those on the perfect crystal, and any on an element, but not those behind its hull of competing phases."]}}